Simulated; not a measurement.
{"series": "Loss of Cl from WClZ5 as a radical, in the gas", "what_changes": "the ligand Z, which stays", "about": "These values are gathered from the members' own records, and the series may have further members that aren't given here. A pair of members is compared in the methods that have both. The methods disagree on it if two put it in opposite orders, each by more than any stated margin, and it's otherwise too close to tell if one is within that margin. Signs are counted likewise. A percentage is null where the mean size is within the margin. Agreement between methods doesn't show that they're right.", "quantities": [{"quantity": "the reaction's enthalpy at 298 K, in kJ/mol", "methods_and_checks": ["Single points, in Gaussian bases, on PBE0-D3(BJ) structures, with shared vibrational and spin–orbit terms. CCSD(T) is in a triple-zeta basis, with MP2's correction to quadruple zeta. A member may never have been made. The check that follows covers only the members that are marked as within it. On 30 measured transition metals' bond enthalpies (nearly all to F, Cl or methyl, and none of them to Zr or Hf), ωB97M-V is off by a mean of 18 kJ/mol (4.8%), and passes the marks that were set beforehand."], "members": [{"member": "WF5Cl (Z = F)", "note": "It's within the check.", "ωB97M-V": 305.8, "PBE0-D3(BJ)": 322.5, "r²SCAN-D4": 359.0, "ωB97M(2)": 321.2, "CCSD(T)": 314.4}, {"member": "WCl6 (Z = Cl)", "note": "It's within the check. WCl5 has a degenerate ground state, whose spin–orbit lowering (about 13 kJ/mol to first order) is treated only roughly, and may be missed in part or wholly. Every method shares that error.", "ωB97M-V": 183.1, "PBE0-D3(BJ)": 213.6, "r²SCAN-D4": 241.0, "ωB97M(2)": 205.3, "CCSD(T)": 196.3}, {"member": "WCl(NH2)5 (Z = NH2, amido)", "note": "It's within the check.", "ωB97M-V": 254.2, "PBE0-D3(BJ)": 270.2, "r²SCAN-D4": 292.5, "ωB97M(2)": 274.9, "CCSD(T)": 266.7}, {"member": "WCl(NMe2)5 (Z = NMe2, dimethylamido)", "note": "It's within the check. Without the double hybrid the functionals' values of the reaction energy still span 46 kJ/mol, and no CCSD(T) decides between them.", "ωB97M-V": 329.6, "PBE0-D3(BJ)": 342.0, "r²SCAN-D4": 375.5, "ωB97M(2)": 362.0}, {"member": "WCl(OH)5 (Z = OH, hydroxo)", "note": "It's within the check.", "ωB97M-V": 266.4, "PBE0-D3(BJ)": 280.6, "r²SCAN-D4": 309.1, "ωB97M(2)": 278.5, "CCSD(T)": 270.3}, {"member": "WCl(OiPr)5 (Z = OiPr, isopropoxo)", "note": "It's within the check. ", "ωB97M-V": 329.6, "PBE0-D3(BJ)": 346.4, "r²SCAN-D4": 372.4, "ωB97M(2)": 346.6}], "agreement": {"margin": 4.0, "all methods": {"on_each_member's_sign": {"agree": 6, "disagree": 0}, "on_each_pair's_order": {"agree": 13, "disagree": 1, "too_close_to_tell": 1}}, "PBE0-D3(BJ) against ωB97M-V": {"on_each_member's_sign": {"agree": 6, "disagree": 0}, "on_each_pair's_order": {"agree": 14, "disagree": 0, "too_close_to_tell": 1}, "mean_difference": 17.8, "mean_absolute_difference_as_percent_of_the_mean_size": 6.4, "mean_absolute_difference_in_changes_between_members_as_percent_of_their_mean_size": 9.9}, "r²SCAN-D4 against ωB97M-V": {"on_each_member's_sign": {"agree": 6, "disagree": 0}, "on_each_pair's_order": {"agree": 14, "disagree": 0, "too_close_to_tell": 1}, "mean_difference": 46.8, "mean_absolute_difference_as_percent_of_the_mean_size": 16.8, "mean_absolute_difference_in_changes_between_members_as_percent_of_their_mean_size": 13.3}, "ωB97M(2) against ωB97M-V": {"on_each_member's_sign": {"agree": 6, "disagree": 0}, "on_each_pair's_order": {"agree": 13, "disagree": 0, "too_close_to_tell": 2}, "mean_difference": 20.0, "mean_absolute_difference_as_percent_of_the_mean_size": 7.2, "mean_absolute_difference_in_changes_between_members_as_percent_of_their_mean_size": 12.6}, "CCSD(T) against ωB97M-V": {"on_each_member's_sign": {"agree": 4, "disagree": 0}, "on_each_pair's_order": {"agree": 5, "disagree": 0, "too_close_to_tell": 1}, "mean_difference": 9.55, "mean_absolute_difference_as_percent_of_the_mean_size": 3.8, "mean_absolute_difference_in_changes_between_members_as_percent_of_their_mean_size": 8.4}}}, {"quantity": "the length of the bond that breaks, in Å", "methods_and_checks": ["Relaxed in PBE0-D3(BJ), in the DFT code. On 33 measured gas-phase bond lengths, PBE0-D3(BJ) is off by a mean of 0.009 Å (0.5%), and passes the marks that were set beforehand."], "members": [{"member": "WF5Cl (Z = F)", "PBE0-D3(BJ)": 2.257}, {"member": "WCl6 (Z = Cl)", "PBE0-D3(BJ)": 2.283}, {"member": "WCl(NH2)5 (Z = NH2, amido)", "PBE0-D3(BJ)": 2.412}, {"member": "WCl(NMe2)5 (Z = NMe2, dimethylamido)", "PBE0-D3(BJ)": 2.477}, {"member": "WCl(OH)5 (Z = OH, hydroxo)", "PBE0-D3(BJ)": 2.43}, {"member": "WCl(OiPr)5 (Z = OiPr, isopropoxo)", "PBE0-D3(BJ)": 2.466}]}]}